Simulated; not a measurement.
{"material": "monolayer BiOBr on Fe(110)", "family": "contacts to monolayer semiconductors", "design": {"channel": "BiOBr", "contact": "Fe", "face": null}, "system": "monolayer BiOBr on Fe(110)", "channel": "BiOBr", "contact": "Fe", "contact_structure": "bcc", "contact_face": "(110)", "method": "One unstrained sheet on a slab of the contact, relaxed in r²SCAN+rVV10 by our DFT code, with 0.1 eV of Gaussian smearing, from a structure that the learned potential PET-MAD had chosen and relaxed. The Fermi level and the electrostatic potential are from r²SCAN+rVV10 single points in our DFT code. The work of separation is from r²SCAN+rVV10 single points on the whole and its two parts, in our DFT code. The free sheet's HSE06 band edges, from our DFT code, with spin–orbit shifts from HSE06 runs with and without the coupling in our DFT code, are placed by the electrostatic potential at the sheet's innermost atoms. The values are the cells' weighted mean. The check against measurements used spin–orbit shifts from r²SCAN+rVV10 in VASP, and wasn't repeated with the shifts that are used here.", "check_against_measurements": {"summary": "Against published spectra of 18 monolayers on clean conductors (such as those of Bruix et al.), hole barriers were 0.20 eV off (root mean square, and 0.64 at worst), and the change from one channel to another 0.13 eV off, while three monolayer transistors' electron barriers (Xing et al. and Liu et al.) were 0.16 to 0.63 eV under the calculated ones. The change from one contact to another is much less sure: in those spectra it was 0.23 eV off, no better than predicting no change (0.20), and in devices, mostly of thicker flakes that were calculated as one sheet, it was 0.34 eV off against 0.42, a gain that rests on one laboratory's series, with only 5 of 14 large calculated changes measured at half their size or more. One more measured contact gave no result, as its relaxation didn't settle. A later comparison, with one spectrum each of MoSSe, WSSe, PtTe₂, phosphorene, arsenene and PbI₂ (such as that of Sakano et al.), was worse: their hole barriers were 0.38 eV off (0.73 for phosphorene), and a change of channel 0.41 eV, against 0.73 for predicting none. Beyond those, only the dichalcogenides of Mo and W, PtSe₂, InSe and GaSe were compared. The other properties, the metallic compounds and most of the other contacts weren't.", "properties": {"electron barrier": {"bar": "missed, with an error of 0.23 eV in a change of contact in spectra, against 0.20 for predicting no change, though it met the bar in devices and, over all the spectra, for a change of channel", "least_change_taken_as_resolved": "0.45 eV"}, "hole barrier": {"bar": "missed, with an error of 0.23 eV in a change of contact in spectra, against 0.20 for predicting no change, though it met the bar in devices and, over all the spectra, for a change of channel", "least_change_taken_as_resolved": "0.45 eV"}}, "failed": {"a barrier's change between two contacts, against spectra": "an error in a change of 0.23 eV, against a bar of 0.40 and 0.20 for predicting no change, though it beat that against devices"}}, "limits": "This is an ideal, clean and static contact to an undoped sheet, unlike a metal that is evaporated straight onto one. The free sheet's edges are moved rigidly, which leaves out the contact's screening of the gap and the mixing of their states. Barriers read from transistors can be far lower. Only pure Fe, Co and Ni have spin, and no charge density wave is looked for, though a contact's free top layer can relax into one. The sheet can shift one thin slab's work function by up to about 0.3 eV.", "caution": "Some of these results are doubtful; see the notes after them.", "definitions": "The electron barrier is the sheet's conduction edge less the Fermi level, and the hole barrier the Fermi level less its valence edge. The spacing is between the two facing planes of atoms. The work of separation parts the two without letting either relax.", "free_sheet": {"structure": "matlockite type", "lattice_A": [3.898, 3.898], "ionisation_energy_eV": 7.879, "electron_affinity_eV": 4.886}, "values": {"electron_barrier_eV": -0.633, "hole_barrier_eV": 3.627, "work_function_of_slab_underside_eV": 5.04, "vacuum_level_change_on_adding_sheet_eV": -0.756, "rigid_work_of_separation_J_per_m2": 0.626, "spacing_between_outer_planes_A": 2.455}, "cells": [{"contact_thickness": "5 planes", "contact_strains": [0.0234, -0.0351], "area_A2": 45.59, "weight": 0.5, "values": {"electron_barrier_eV": -0.633, "hole_barrier_eV": 3.626, "work_function_of_slab_underside_eV": 5.041, "vacuum_level_change_on_adding_sheet_eV": -0.756, "rigid_work_of_separation_J_per_m2": 0.635, "spacing_between_outer_planes_A": 2.446}, "largest_force_eV_per_A": 0.016, "structure_from_learned_potential": {"cell_A": [[3.898, 3.898, 0.0], [-7.797, 3.898, 0.0], [0.0, 0.0, 29.557]], "symbols": ["Bi", "Br", "Bi", "O", "O", "Br", "Bi", "Br", "Bi", "O", "O", "Br", "Bi", "Br", "Bi", "O", "O", "Br", "Fe", "Fe", "Fe", "Fe", "Fe", "Fe", "Fe", "Fe", "Fe", "Fe", "Fe", "Fe", "Fe", "Fe", "Fe", "Fe", "Fe", "Fe", "Fe", "Fe", "Fe", "Fe", "Fe", "Fe", "Fe", "Fe", "Fe", "Fe", "Fe", "Fe", "Fe", "Fe", "Fe", "Fe", "Fe", "Fe", "Fe", "Fe", "Fe", "Fe"], "positions_A": [[-3.925, 3.939, 20.966], [-1.973, 5.886, 22.557], [-1.976, 5.888, 18.47], [-3.926, 5.878, 19.675], [-1.981, 3.938, 19.677], [-3.904, 3.916, 16.611], [-0.029, 0.044, 20.952], [1.922, 1.993, 22.553], [1.928, 1.985, 18.447], [-0.022, 1.99, 19.664], [1.932, 0.04, 19.674], [0.011, -0.002, 16.796], [-0.021, 3.936, 20.953], [1.934, 5.88, 22.553], [1.921, 5.894, 18.448], [-0.023, 5.895, 19.676], [1.925, 3.936, 19.661], [-0.078, 3.993, 16.792], [-4.826, 3.03, 14.408], [-2.443, 2.444, 14.355], [-3.023, 4.835, 14.408], [0.436, -0.426, 14.426], [0.075, 2.061, 14.363], [-0.514, 4.43, 14.42], [2.377, 1.529, 14.343], [1.847, 3.833, 14.365], [-2.436, 6.335, 12.618], [-3.898, 1.949, 12.618], [-4.386, 4.386, 12.618], [-4.873, 6.822, 12.618], [-1.462, 1.462, 12.618], [-1.949, 3.898, 12.618], [0.975, 0.975, 12.618], [0.487, 3.411, 12.618], [-3.411, 5.36, 10.687], [-0.975, 4.873, 10.687], [-5.36, 3.411, 10.687], [-5.848, 5.848, 10.687], [1.462, 4.386, 10.687], [-2.924, 2.924, 10.687], [-3.898, 7.797, 10.687], [-0.487, 2.436, 10.687], [-4.386, 4.386, 8.784], [-1.949, 3.898, 8.784], [-2.436, 6.335, 8.784], [-6.822, 4.873, 8.784], [0.487, 3.411, 8.784], [-3.898, 1.949, 8.784], [-4.873, 6.822, 8.784], [-1.462, 1.462, 8.784], [-5.36, 3.411, 7.0], [-2.924, 2.924, 7.0], [-3.411, 5.36, 7.0], [-7.797, 3.898, 7.0], [-0.487, 2.436, 7.0], [-0.975, 4.873, 7.0], [-5.848, 5.848, 7.0], [1.462, 4.386, 7.0]]}, "structure_after_dft": {"cell_A": [[3.898, 3.898, 0.0], [-7.797, 3.898, 0.0], [0.0, 0.0, 29.557]], "symbols": ["Bi", "Br", "Bi", "O", "O", "Br", "Bi", "Br", "Bi", "O", "O", "Br", "Bi", "Br", "Bi", "O", "O", "Br", "Fe", "Fe", "Fe", "Fe", "Fe", "Fe", "Fe", "Fe", "Fe", "Fe", "Fe", "Fe", "Fe", "Fe", "Fe", "Fe", "Fe", "Fe", "Fe", "Fe", "Fe", "Fe", "Fe", "Fe", "Fe", "Fe", "Fe", "Fe", "Fe", "Fe", "Fe", "Fe", "Fe", "Fe", "Fe", "Fe", "Fe", "Fe", "Fe", "Fe"], "positions_A": [[-3.932, 3.95, 21.226], [-1.992, 5.909, 22.811], [-1.991, 5.908, 18.72], [-3.932, 5.895, 19.968], [-1.989, 3.956, 19.943], [-3.955, 3.968, 16.99], [-0.039, 0.057, 21.235], [1.91, 2.007, 22.803], [1.91, 2.007, 18.757], [-0.043, 2.016, 19.967], [1.92, 0.052, 19.968], [-0.041, 0.059, 17.233], [-0.044, 3.962, 21.225], [1.915, 5.9, 22.809], [1.913, 5.902, 18.717], [-0.04, 5.906, 19.943], [1.902, 3.959, 19.968], [-0.022, 3.937, 17.016], [-5.376, 3.383, 14.657], [-2.92, 2.921, 14.622], [-3.383, 5.377, 14.656], [0.002, -0.001, 14.673], [-0.51, 2.424, 14.658], [-0.979, 4.877, 14.614], [1.952, 1.947, 14.533], [1.476, 4.409, 14.661], [-2.436, 6.335, 12.606], [-3.898, 1.949, 12.606], [-4.386, 4.386, 12.606], [-4.873, 6.822, 12.606], [-1.462, 1.462, 12.606], [-1.949, 3.898, 12.606], [0.975, 0.975, 12.606], [0.487, 3.411, 12.606], [-3.411, 5.36, 10.569], [-0.975, 4.873, 10.569], [-5.36, 3.411, 10.569], [-5.848, 5.848, 10.569], [1.462, 4.386, 10.569], [-2.924, 2.924, 10.569], [-3.898, 7.797, 10.569], [-0.487, 2.436, 10.569], [-4.386, 4.386, 8.531], [-1.949, 3.898, 8.531], [-2.436, 6.335, 8.531], [-6.822, 4.873, 8.531], [0.487, 3.411, 8.531], [-3.898, 1.949, 8.531], [-4.873, 6.822, 8.531], [-1.462, 1.462, 8.531], [-5.36, 3.411, 6.513], [-2.924, 2.924, 6.513], [-3.411, 5.36, 6.513], [-7.797, 3.898, 6.513], [-0.487, 2.436, 6.513], [-0.975, 4.873, 6.513], [-5.848, 5.848, 6.513], [1.462, 4.386, 6.513]]}}, {"contact_thickness": "6 planes", "contact_strains": [0.0234, -0.0351], "area_A2": 45.59, "weight": 0.5, "values": {"electron_barrier_eV": -0.634, "hole_barrier_eV": 3.628, "work_function_of_slab_underside_eV": 5.04, "vacuum_level_change_on_adding_sheet_eV": -0.756, "rigid_work_of_separation_J_per_m2": 0.616, "spacing_between_outer_planes_A": 2.464}, "largest_force_eV_per_A": 0.029, "structure_from_learned_potential": {"cell_A": [[3.898, 3.898, 0.0], [-7.797, 3.898, 0.0], [0.0, 0.0, 31.44]], "symbols": ["Bi", "Br", "Bi", "O", "O", "Br", "Bi", "Br", "Bi", "O", "O", "Br", "Bi", "Br", "Bi", "O", "O", "Br", "Fe", "Fe", "Fe", "Fe", "Fe", "Fe", "Fe", "Fe", "Fe", "Fe", "Fe", "Fe", "Fe", "Fe", "Fe", "Fe", "Fe", "Fe", "Fe", "Fe", "Fe", "Fe", "Fe", "Fe", "Fe", "Fe", "Fe", "Fe", "Fe", "Fe", "Fe", "Fe", "Fe", "Fe", "Fe", "Fe", "Fe", "Fe", "Fe", "Fe", "Fe", "Fe", "Fe", "Fe", "Fe", "Fe", "Fe", "Fe"], "positions_A": [[-3.917, 3.928, 22.849], [-1.965, 5.874, 24.44], [-1.968, 5.876, 20.353], [-3.918, 5.867, 21.559], [-1.972, 3.926, 21.56], [-3.895, 3.906, 18.496], [-0.021, 0.032, 22.835], [1.929, 1.98, 24.436], [1.936, 1.974, 20.33], [-0.014, 1.979, 21.547], [1.939, 0.029, 21.558], [0.019, -0.013, 18.682], [-0.013, 3.925, 22.836], [1.941, 5.869, 24.436], [1.929, 5.882, 20.331], [-0.015, 5.884, 21.559], [1.932, 3.924, 21.544], [-0.07, 3.982, 18.674], [-4.822, 3.026, 16.292], [-2.44, 2.439, 16.239], [-3.02, 4.829, 16.294], [0.44, -0.431, 16.31], [0.079, 2.058, 16.247], [-0.509, 4.426, 16.304], [2.381, 1.524, 16.227], [1.852, 3.829, 16.249], [-2.436, 6.335, 14.5], [-3.898, 1.949, 14.5], [-4.386, 4.386, 14.5], [-4.873, 6.822, 14.5], [-1.462, 1.462, 14.5], [-1.949, 3.898, 14.5], [0.975, 0.975, 14.5], [0.487, 3.411, 14.5], [-3.411, 5.36, 12.57], [-0.975, 4.873, 12.57], [-5.36, 3.411, 12.57], [-5.848, 5.848, 12.57], [1.462, 4.386, 12.57], [-2.924, 2.924, 12.57], [-3.898, 7.797, 12.57], [-0.487, 2.436, 12.57], [-4.386, 4.386, 10.692], [-1.949, 3.898, 10.692], [-2.436, 6.335, 10.692], [-6.822, 4.873, 10.692], [0.487, 3.411, 10.692], [-3.898, 1.949, 10.692], [-4.873, 6.822, 10.692], [-1.462, 1.462, 10.692], [-5.36, 3.411, 8.786], [-2.924, 2.924, 8.786], [-3.411, 5.36, 8.786], [-7.797, 3.898, 8.786], [-0.487, 2.436, 8.786], [-0.975, 4.873, 8.786], [-5.848, 5.848, 8.786], [1.462, 4.386, 8.786], [-2.436, 6.335, 7.0], [-3.898, 1.949, 7.0], [-4.386, 4.386, 7.0], [-4.873, 6.822, 7.0], [-1.462, 1.462, 7.0], [-1.949, 3.898, 7.0], [-6.822, 4.873, 7.0], [0.487, 3.411, 7.0]]}, "structure_after_dft": {"cell_A": [[3.898, 3.898, 0.0], [-7.797, 3.898, 0.0], [0.0, 0.0, 31.44]], "symbols": ["Bi", "Br", "Bi", "O", "O", "Br", "Bi", "Br", "Bi", "O", "O", "Br", "Bi", "Br", "Bi", "O", "O", "Br", "Fe", "Fe", "Fe", "Fe", "Fe", "Fe", "Fe", "Fe", "Fe", "Fe", "Fe", "Fe", "Fe", "Fe", "Fe", "Fe", "Fe", "Fe", "Fe", "Fe", "Fe", "Fe", "Fe", "Fe", "Fe", "Fe", "Fe", "Fe", "Fe", "Fe", "Fe", "Fe", "Fe", "Fe", "Fe", "Fe", "Fe", "Fe", "Fe", "Fe", "Fe", "Fe", "Fe", "Fe", "Fe", "Fe", "Fe", "Fe"], "positions_A": [[-3.921, 3.937, 23.205], [-1.982, 5.897, 24.789], [-1.98, 5.895, 20.698], [-3.922, 5.883, 21.946], [-1.978, 3.944, 21.923], [-3.941, 3.954, 18.971], [-0.028, 0.045, 23.213], [1.921, 1.994, 24.782], [1.921, 1.994, 20.736], [-0.032, 2.003, 21.946], [1.93, 0.04, 21.946], [-0.031, 0.047, 19.206], [-0.034, 3.949, 23.204], [1.926, 5.888, 24.788], [1.924, 5.889, 20.695], [-0.03, 5.893, 21.923], [1.912, 3.947, 21.946], [-0.014, 3.927, 18.993], [-5.376, 3.381, 16.616], [-2.918, 2.921, 16.582], [-3.381, 5.376, 16.614], [0.003, -0.002, 16.634], [-0.507, 2.424, 16.615], [-0.979, 4.875, 16.572], [1.952, 1.945, 16.492], [1.476, 4.405, 16.616], [-2.436, 6.335, 14.559], [-3.898, 1.949, 14.559], [-4.386, 4.386, 14.559], [-4.873, 6.822, 14.559], [-1.462, 1.462, 14.559], [-1.949, 3.898, 14.559], [0.975, 0.975, 14.559], [0.487, 3.411, 14.559], [-3.411, 5.36, 12.515], [-0.975, 4.873, 12.515], [-5.36, 3.411, 12.515], [-5.848, 5.848, 12.515], [1.462, 4.386, 12.515], [-2.924, 2.924, 12.515], [-3.898, 7.797, 12.515], [-0.487, 2.436, 12.515], [-4.386, 4.386, 10.467], [-1.949, 3.898, 10.467], [-2.436, 6.335, 10.467], [-6.822, 4.873, 10.467], [0.487, 3.411, 10.467], [-3.898, 1.949, 10.467], [-4.873, 6.822, 10.467], [-1.462, 1.462, 10.467], [-5.36, 3.411, 8.424], [-2.924, 2.924, 8.424], [-3.411, 5.36, 8.424], [-7.797, 3.898, 8.424], [-0.487, 2.436, 8.424], [-0.975, 4.873, 8.424], [-5.848, 5.848, 8.424], [1.462, 4.386, 8.424], [-2.436, 6.335, 6.402], [-3.898, 1.949, 6.402], [-4.386, 4.386, 6.402], [-4.873, 6.822, 6.402], [-1.462, 1.462, 6.402], [-1.949, 3.898, 6.402], [-6.822, 4.873, 6.402], [0.487, 3.411, 6.402]]}}], "notes_on_the_results": {"notes": ["in the slab's own method the sheet's conduction edge lies at −0.45 eV from the Fermi level, so with 0.1 eV of smearing electrons enter that band and hold the Fermi level there; the electron barrier uses HSE06's edge with its spin–orbit shift, which lies at −0.18 eV from that one", "a negative electron barrier means that there is none, and its size is overstated, by up to 0.18 eV, since in the slab's own method, which has no spin–orbit coupling, that band begins to fill so much later", "some of the sheet's atoms lie about a bond's length from the contact's, so mixed states may lie in its gap"]}, "run_times": ["starting structure from the learned potential PET-MAD, 2 runs (58 to 66 atoms): 43 to 53 s each on 16 vCPUs (AMD EPYC).", "r²SCAN+rVV10 relaxation in our DFT code, 2 runs (58 to 66 atoms): 970 to 1,187 s each on 60 vCPUs (AMD EPYC, Intel Xeon).", "r²SCAN+rVV10 single point in our DFT code, 2 runs (58 to 66 atoms): 644 to 766 s each on 60 vCPUs (AMD EPYC, Intel Xeon).", "r²SCAN+rVV10 single points on the whole and its two parts in our DFT code, 2 runs (58 to 66 atoms): 333 to 579 s each on 60 vCPUs (Intel Xeon).", "HSE06 run on the free sheet of BiOBr for its spin–orbit shifts, without the coupling, started from r²SCAN, in our DFT code (6 atoms): 557 s on 16 vCPUs (Intel Xeon).", "HSE06 run on the free sheet of BiOBr for its spin–orbit shifts, with the coupling, started from r²SCAN, in our DFT code (6 atoms): 3,389 s on 16 vCPUs (Intel Xeon)."]}